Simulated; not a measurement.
{"formula": "Hf3Rh2Sn3", "space_group": "P-62m", "property": "Mössbauer parameters", "of": {"nucleus": "119Sn"}, "method": {"name": "r²SCAN", "program": "dft", "known_error": "In our tests its isomer shifts missed 27 measured ones by 0.12 mm/s on average, and its splittings were typically a quarter off, and too large for tin(II)."}, "notes": ["The parameters are for atoms at rest. Velocities are for the γ ray of 23.87 keV. The splitting has the sign of eQVzz, for the excited level's tabulated quadrupole moment Q of −132 mb (Stone, IAEA, INDC(NDS)-0833, 2021).", "The isomer shift is against CaSnO₃ or SnO₂, from the density at the nucleus by a straight line that is fitted to the measured shifts of 27 sites. How well it ranks similar crystals hasn't been tested.", "Spin–orbit coupling is left out, which can move the gradients at and beside Hf and Sn. In our tests it moved some heavy elements' by next to nothing, and Bi's in Bi₂Se₃ by over half."], "values": {"sites": {"Sn": {"isomer_shift_mm_per_s": 1.78, "quadrupole_splitting_mm_per_s": 0.82, "Vzz_1e21_V_per_m2": -9.76, "asymmetry": 0.28, "Vzz_axis": "at right angles to c"}}}, "structure": {"cell": {"a": 7.462, "c": 3.277}, "sites": [["Hf", "3f", 0.3957, 0, 0], ["Rh", "2d", "1/3", "2/3", 0.5], ["Sn", "3g", 0.7475, 0, 0.5]], "relaxed_in": "r²SCAN", "starting_structure": "a calculated one from the Alexandria database"}, "ground_state": {"method": "r²SCAN", "program": "dft", "energy_above_hull_meV_per_atom": 63, "magnetic_order": "none"}, "notes_on_the_results": {"notes": ["By Löwdin's projections, Sn's valence shell holds 1.34 s and 2.88 p electrons, of which the p orbital along the axis of Vzz holds 1.04 electrons, and the two across it 0.92 each on average. These counts move charge from anions to cations, so they compare only between sites with like neighbours, and to about 0.03 electron. In our tests an imbalance of under 0.2 electron followed the gradient poorly. In a few test crystals an s electron was worth about +3.6 mm/s of shift, and a p electron −0.4."]}, "run_times": {"this_property": ["r²SCAN single point with electric field gradients (8 atoms, 3,025 k-points): 29 s on 16 vCPUs (AMD EPYC).", "r²SCAN single point with electric field gradients (8 atoms, 1,539 k-points): 52 s on 4 vCPUs (AMD EPYC).", "r²SCAN single point (8 atoms, 735 k-points): 49 s on 4 vCPUs (AMD EPYC).", "Together these used 14 vCPU-minutes."]}}